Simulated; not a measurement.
{"formula": "GdHg3", "space_group": "P6_3/mmc", "property": "magnetic moments under pressure", "method": {"name": "r²SCAN, from cells of slightly less and more volume with the shape and atoms relaxed, at 0 K", "program": "dft", "known_error": "In our tests of r²SCAN on three strongly magnetic metals, the net moment's fall with pressure was within 12% of the measured one in two of them, but three times too small in YFe₂, and in 29 crystals whose d ln m/d ln V was 1 or more, another meta-GGA found no magnetic order in half, and typically differed by a factor of two in the rest."}, "notes": ["The values leave out spin–orbit coupling.", "The remaining notes are on the crystal's structure and ground state.", "r²SCAN can choose the wrong magnetic order in a metal."], "caution": "The crystal's structure or ground state is in some doubt; see the notes after the results.", "structure": {"cell": {"a": 6.653, "c": 4.973}, "sites": [["Gd", "2c", "1/3", "2/3", 0.25], ["Hg", "6h", 0.8355, 0.671, 0.25]], "relaxed_in": "r²SCAN", "starting_structure": "a calculated one from the Materials Project"}, "values": {"log_moment_slope_with_log_volume": 0.05, "hydrostatic_bulk_modulus_GPa": 66.4}, "ground_state": {"method": "r²SCAN", "program": "dft", "energy_above_hull_meV_per_atom": 0, "magnetic_order": "antiferromagnetic"}, "notes_on_the_results": {"notes": ["With 2% less and more volume (steps of 0.02 in ln V), and the shape and atoms relaxed, in the same magnetic order, the pressure changes by +1.40 and −1.26 GPa, which is a bulk modulus of 66.4 GPa. Each 1% of volume changes a by 0.37% and c by 0.26%.", "The integral of the spin density's size, which is 1.90 μB per atom, changes by −0.10% when squeezed and by +0.10% when stretched, so d ln m/d ln V is 0.05.", "The remaining notes are on the crystal's structure and ground state.", "Learned potentials relaxed some other structures of this formula and put them higher, and DFT didn't calculate them, so one may still be lower."]}, "run_times": {"this_property": ["r²SCAN relaxation in a fixed cell, 5 runs (8 atoms, 640 k-points, spin-polarised): from 18 s (1 step) to 45 s (3 steps) on 16 vCPUs (AMD EPYC), summing to 2.3 min."]}}